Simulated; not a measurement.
{"formula": "Tl4CeTe4", "space_group": "C2/m", "property": "spin–orbit splittings at the band edges", "method": {"name": "r²SCAN with spin–orbit coupling", "program": "dft", "known_error": "In our tests on 11 semiconductors with no atom heavier than tellurium, r²SCAN's split-off energies were typically 5% under the measured ones (in Carrier and Wei, arXiv:cond-mat/0403409), while its gaps are usually too narrow, and its spin splittings have had only one test against measurement (Sakano et al., arXiv:1205.3005)."}, "notes": ["The bands, and so the gap, were made self-consistent with spin–orbit coupling, with no atom moved.", "The crystal has an inversion, which with time reversal keeps every level twofold, so no band's spins are split.", "Coordinates of k are in the reciprocal axes of the conventional cell.", "The remaining notes are on the crystal's structure and ground state.", "r²SCAN leaves the 4f electron of trivalent Ce at the Fermi level, which can make an insulator a metal. A partly filled 4f shell has several states in r²SCAN, and a calculation can end in one that is up to 0.1 eV per atom above the lowest.", "With spin–orbit coupling a gap in r²SCAN+rVV10 is usually too narrow, so it needn't be nearer the real one than the gap without."], "caution": "The crystal's structure or ground state is in some doubt; see the notes after the results.", "structure": {"cell": {"a": 14.636, "b": 4.586, "c": 10.932, "beta": 119.53}, "sites": [["Tl", "4i", 0.1862, 0, 0.7519], ["Tl", "4i", 0.4251, 0, 0.5962], ["Ce", "2a", 0, 0, 0], ["Te", "4i", 0.1746, 0, 0.3059], ["Te", "4i", 0.387, 0, 0.064]], "relaxed_in": "r²SCAN+rVV10", "starting_structure": "a calculated one from the Alexandria database"}, "values": {"r²SCAN_gap_without_the_coupling_eV": 0.42, "r²SCAN_gap_with_the_coupling_eV": 0.3, "valence_top_at": "near k = (0.17, 0, −0.33)", "conduction_bottom_at": "zone-boundary point k = (0.5, 0.5, 0)", "valence_spin_splitting_meV": 0, "valence_spin_splitting_coefficient_α_eV_Å": 0, "conduction_spin_splitting_meV": 0, "conduction_spin_splitting_coefficient_α_eV_Å": 0}, "ground_state": {"method": "r²SCAN+rVV10", "program": "dft", "energy_above_hull_meV_per_atom": 47, "magnetic_order": "none"}, "notes_on_the_results": {"notes": ["Without the coupling, neither edge is a threefold level that lies clear of the other bands, so no split-off energy is given.", "The remaining notes are on the crystal's structure and ground state.", "In r²SCAN+rVV10, a gap as narrow as this crystal's is often half the real one, or less.", "Its Ce comes out tetravalent, with no moment, which is doubtful in a compound without N, O, F or Cl: in our tests Ce was trivalent in all 30 such compounds that had a gap and a measured structure, though most of their formulas ask for that. So the real crystal, if it exists, may have moments on Ce, and then a narrower gap or none, whatever the method's usual error."]}, "run_times": {"this_property": ["r²SCAN single point, 2 runs (9 atoms): 6 s (30 k-points) and 15 s (120 k-points) on 4 vCPUs (Intel Xeon).", "r²SCAN single point with band energies, 2 runs (9 atoms, 81 k-points): 9 s (bands at 58 k-points) and 10 s (bands at 133 k-points) on 16 vCPUs (AMD EPYC).", "r²SCAN single point with band energies (9 atoms, 81 k-points, bands at 10 k-points): 14 s on 4 vCPUs (Intel Xeon).", "r²SCAN+SOC single point with band energies (9 atoms, 48 k-points, with a search for the band edges over many further k-points): 16 s on 16 vCPUs (AMD EPYC).", "Together these used 12 vCPU-minutes."]}}